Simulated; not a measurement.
{"fragment": "SiCl3", "formula": "SiCl3", "covered_by": "Si*, 12 in the cell, or 8.8 a nm²", "face": "C54-TiSi₂(111)", "about": "Part of a network of reactions for the thermal atomic layer deposition of TiSi2 on itself. The slab was cut from the crystal at rev-vdW-DF2's lattice (a = 4.805, b = 8.267, c = 8.541 Å), and is 6.9 Å thick, with its lowest 42% of atoms held and Si outermost. In rev-vdW-DF2 it had the lowest surface energy of 26 endings of 9 low-index faces that aren't polar, each in its smallest cell, at chemical potentials midway between those of the film's equilibria with its two neighbouring solids. In rev-vdW-DF2's tests of this slab with Cl, CO and an adatom, a finer k-mesh than the energies' moved an energy of adsorption by up to 0.01 eV (1.1%), a wider cell (where the site was the same) by 0.006 eV (0.5%), and more held layers by 0.04 eV (3.5%), where the percentages are of those energies' mean size. The film is taken to be this form of the crystal, though it may grow in another, or be amorphous.", "method": "Plane-wave PAW DFT in our DFT code. rev-vdW-DF2 made the structures and vibrations, from starts that learned potentials proposed, and r²SCAN+rVV10, optB88-vdW and RPBE are single points on those structures. optB88-vdW is close kin to rev-vdW-DF2, so their agreement shows little. RPBE has no dispersion, so it binds large fragments too weakly, to the slab and to each other. A star marks what is adsorbed. Energies are electronic, with no zero-point energy unless they say so. PET-MAD ran with D3 dispersion. The slab is Ti24Si48, with its lowest 30 atoms held, in a cell of 1.36 nm² by 25 Å, with a dipole correction. Its k-mesh is 2×2 shifted for structures and 3×3 for energies, which are extrapolated from a Gaussian smearing of 0.2 eV. Each energy had a search for lower electronic states. rev-vdW-DF2's also tested for a magnet, and the other methods have spin only where it found one. In a bond or a structure the slab's atoms are marked (s) and the layer's (l), and z is from the slab's highest atom under the layer alone. Atoms count as bonded within 1.22 times the sum of their covalent radii plus 0.1 Å, and hollows of different stacking aren't told apart. Wavenumbers are with the slab held still, so by the reduced mass the stretch of a bond to one of its atoms is too low, by up to about half where that atom is much the lighter. The layer is held still too, so the stretch of a heavy atom's bond to one of its light atoms can be several times too low. The layer serves as the surface. Its atoms stay near their places in the lowest arrangement found in which all touch the slab, and none of the slab's moves by over about 1.8 Å. Each energy is taken against that layer alone. Whatever the equation names is added to the whole layer. Whether such a layer would form, or last at a process's temperature, isn't tested here.", "the_layer_alone_in_rev-vdW-DF2": {"copies_by_their_bonds": {"Si to 4 Si and 2 Ti": 6, "Si to 2 Si and 1 Ti": 6}, "contacts_of_bonding_length_between_copies": {"Si–Si": 12}, "it_rebuilds_the_face": "It moves atoms of the slab by up to about 1.2 Å."}, "known_errors": ["Against 9 binding energies of H, O and small molecules on Ru, Rh and Ir, derived from measurements, the mean absolute error was 0.33 eV (29% of the mean size) in rev-vdW-DF2, 0.49 (43%) in r²SCAN+rVV10, 0.33 (29%) in optB88-vdW and 0.29 (25%) in RPBE. In rev-vdW-DF2, all of them were too strong. RPBE's error is mostly that of NH₃ and two alkanes, which it binds too weakly or not at all. In rev-vdW-DF2, 7 differences between them of over 0.2 eV (0.61 on average) were 25% off, and 100% had the right sign. So rev-vdW-DF2 missed our pass mark (0.2 eV and 25%, with differences under 50% off and 85% right in sign). Trends between faces are barely tested. No measured case had a halogen, a precursor or a large ligand, or was on Mo or a compound.", "That check is of clean faces. Among spectators only two values were checked, water's binding among O on Ru and CO's barrier to burning among O on Rh (with 0.44 of a layer, against the measured 0.5), and the mean absolute error was 0.18 eV (20% of the mean size) in rev-vdW-DF2, 0.33 (37%) in r²SCAN+rVV10, 0.18 (21%) in optB88-vdW and 0.27 (30%) in RPBE. These are too few for a pass.", "A lower arrangement may exist. A fragment that is no step's reactant has seldom had such a start.", "Of 161 random states and tops on covered faces, a search twice as long from another seed found one lower by over 0.1 eV for 29 (18%), by 1.12 eV at most, and only a higher one for 25. It found one for 1 of the 2 that had none.", "In 14 random cases with no spin in the narrower cells, VASP's r²SCAN+rVV10 gave the saddles' heights over their two ends within 0.008 eV of this program's on average (1.0% of their mean size), and 0.04 eV at worst."], "search": "The learned potential PET-MAD relaxed 112 starts, and then 64 changes to the lowest. Another learned potential relaxed the lowest again, with more starts. DFT relaxed 4 of the proposed structures.", "reaction": "3 HCl(g) + SiH4(g) → SiCl3* + 3.5 H2(g)", "its_energy_eV": {"covered": {"rev-vdW-DF2": -3.18, "r²SCAN+rVV10": -3.33, "optB88-vdW": -3.31, "RPBE": -2.26, "range": "1.07 eV, 35% of their mean size (0.15 eV without RPBE)", "signs": "agree"}, "clean": {"rev-vdW-DF2": -3.26, "r²SCAN+rVV10": -3.26, "optB88-vdW": -3.35, "RPBE": -2.09}}, "rise_from_the_clean_face_eV": {"rev-vdW-DF2": 0.08, "r²SCAN+rVV10": -0.07, "optB88-vdW": 0.03, "RPBE": -0.16, "range": "0.24 eV, of values near zero (0.15 eV without RPBE)", "signs": "differ"}, "in_rev-vdW-DF2": {"bonded": "Si to 1 Si", "bonded_on_the_clean_face": "Si to 1 Si and 1 Ti", "bonds_to_the_slab_Å": {"Si2–Si(l)": [2.32]}, "own_bonds_Å": {"Cl1–Si2": 2.06, "Si2–Cl3": 2.06, "Si2–Cl4": 2.06}, "bader_charge_e": -0.14, "bader_charges_e": {"Cl1": -0.72, "Si2": 2.04, "Cl3": -0.73, "Cl4": -0.73}, "work_function_eV": {"the_layer_alone": 5.03, "with_it": 5.13}, "wavenumbers_cm-1": "11 17 23 93 94 105 170 172 288 482 551 551", "structure_Å": "Cl1 0.00 0.00 4.08; Si2 -1.64 -0.94 3.26; Cl3 -1.66 -2.91 3.87; Cl4 -3.34 -0.01 3.93; Si(l) -1.55 -0.86 0.94"}, "run_times": ["a search for a fragment's layers with the learned potential PET-MAD (102 atoms): 2,171 s on 16 vCPUs (AMD EPYC).", "anneals by molecular dynamics, and relaxations with a learned potential, and not DFT (84 atoms): 143 s on one shared H100.", "relaxations with a learned potential, and not DFT, 2 runs (84 to 88 atoms): 1 to 19 s each on one shared H100.", "rev-vdW-DF2 relaxation of a slab in our DFT code, 7 runs (84 to 88 atoms): 40 to 454 s each on 16 vCPUs (AMD EPYC, Intel Xeon).", "rev-vdW-DF2 single point on a slab in our DFT code, with a search for lower electronic states, 4 runs (84 to 88 atoms): 19 to 446 s each on 16 vCPUs (AMD EPYC, Intel Xeon).", "a search for a fragment's poses with the learned potential PET-MAD (88 atoms): 673 s on 16 vCPUs (Intel Xeon).", "r²SCAN+rVV10 single point on a slab in our DFT code, with a search for lower electronic states, 2 runs (84 to 88 atoms): 125 to 193 s each on 16 vCPUs (AMD EPYC, Intel Xeon).", "optB88-vdW single point on a slab in our DFT code, with a search for lower electronic states, 2 runs (84 to 88 atoms): 56 to 71 s each on 16 vCPUs (Intel Xeon).", "RPBE single point on a slab in our DFT code, with a search for lower electronic states, 2 runs (84 to 88 atoms): 40 to 77 s each on 16 vCPUs (Intel Xeon).", "rev-vdW-DF2 force constants of an adsorbate by finite differences in our DFT code (88 atoms): 515 s on 16 vCPUs (Intel Xeon)."]}